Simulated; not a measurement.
{"formula": "MgMnAlS4", "space_group": "Imma", "property": "phonon spectrum", "method": {"name": "harmonic phonons by finite displacements in r²SCAN", "program": "Our DFT code for the forces and phonopy 4.13 for the interpolation, with our own scripts for the force constants and sums", "known_error": "In our tests of r²SCAN, 11 of 136 crystals with a measured structure had an imaginary mode, and in 7 crystals whose lowest mode was at 20i to 73i cm⁻¹, VASP's lay within 9 cm⁻¹ of it."}, "notes": ["The electrons are smeared by 0.15 eV, which weakens any anomaly that comes from the Fermi surface.", "The zone's boundary is listed only where a wave doubles the cell.", "r²SCAN can invent an imaginary mode in a magnetic metal: in our test it gave a stable ferromagnet (hcp Co) a large one, in two programs.", "The k-points can move a metal's low modes far: in our tests a denser mesh raised one by half in one metal, and made a large imaginary one real in another.", "A negative frequency is an imaginary one.", "Wavevectors q are in the reciprocal axes of the conventional cell.", "The remaining notes are on the crystal's structure and ground state.", "Without a U, r²SCAN can turn an insulating sulfide or selenide with moments into a metal, as r²SCAN did GaV₄S₈ in our tests, though most such metals had no gap in HSE06 either.", "r²SCAN can give a metal moments that are too large, or that the real one lacks, and can choose the wrong order."], "caution": "Some of these results are doubtful; see the notes after them.", "values": {"has_imaginary_modes": null, "highest_frequency_cm-1": 413, "optical_frequencies_at_gamma_cm-1": [99, 108, 120, 122, 129, 131, 134, 139, 148, 161, 168, 173, 176, 184, 188, 197, 244, 251, 252, 253, 272, 278, 282, 282, 284, 286, 302, 328, 331, 332, 340, 353, 363, 368, 378, 381, 383, 390, 398], "frequencies_at_zone_boundary_cm-1": {"q = (1/2, 0, 1/2)": [36, 66, 67, 101, 105, 136, 137, 142, 151, 153, 166, 171, 186, 188, 191, 206, 210, 221, 223, 233, 235, 241, 251, 254, 256, 262, 266, 272, 285, 303, 303, 303, 307, 340, 354, 360, 367, 370, 383, 389, 401, 404], "q = (0, 1/2, 1/2)": [53, 60, 92, 92, 111, 133, 146, 146, 150, 151, 165, 167, 171, 181, 190, 197, 214, 217, 217, 221, 224, 227, 234, 235, 252, 273, 274, 275, 283, 288, 296, 309, 336, 337, 345, 361, 368, 371, 386, 389, 397, 413], "q = (0, 0, 1)": [77, 81, 86, 100, 108, 126, 136, 139, 146, 151, 157, 168, 172, 182, 182, 185, 190, 220, 225, 227, 239, 242, 244, 249, 256, 269, 274, 276, 279, 286, 309, 309, 320, 328, 347, 362, 363, 368, 374, 383, 400, 405], "q = (1/2, 1/2, 0)": [85, 85, 101, 101, 117, 117, 145, 145, 148, 148, 158, 158, 179, 179, 190, 190, 202, 202, 224, 224, 237, 237, 244, 244, 258, 258, 266, 266, 290, 290, 318, 318, 326, 326, 352, 352, 366, 366, 379, 379, 404, 404]}, "dispersion_cm-1": {"(ζ, 0, 0)": {"ζ = 0": [0, 0, 0, 99, 108, 120, 122, 129, 131, 134, 139, 148, 161, 168, 173, 176, 184, 188, 197, 244, 251, 252, 253, 272, 278, 282, 282, 284, 286, 302, 328, 331, 332, 340, 353, 363, 368, 378, 381, 383, 390, 398], "ζ = 1/3": [-20, 62, 89, 91, 103, 125, 135, 135, 141, 145, 155, 160, 167, 171, 183, 200, 204, 212, 213, 218, 235, 248, 257, 263, 268, 275, 275, 278, 298, 300, 304, 310, 332, 341, 354, 361, 371, 375, 379, 381, 397, 401], "ζ = 1/2*": [15, 82, 88, 90, 94, 128, 140, 141, 149, 153, 154, 168, 175, 183, 192, 202, 203, 211, 218, 222, 228, 238, 246, 263, 264, 270, 276, 282, 288, 292, 294, 302, 328, 340, 356, 360, 366, 370, 376, 384, 399, 403], "ζ = 1": [77, 81, 86, 100, 108, 126, 136, 139, 146, 151, 157, 168, 172, 182, 182, 185, 190, 220, 225, 227, 239, 242, 244, 249, 256, 269, 274, 276, 279, 286, 309, 309, 320, 328, 347, 362, 363, 368, 374, 383, 400, 405]}, "(0, ζ, 0)": {"ζ = 0": [0, 0, 0, 99, 108, 120, 122, 129, 131, 134, 139, 148, 161, 168, 173, 176, 184, 188, 197, 244, 251, 252, 253, 272, 278, 282, 282, 284, 286, 302, 328, 331, 332, 340, 353, 363, 368, 378, 381, 383, 390, 398], "ζ = 1/2*": [36, 82, 100, 104, 108, 120, 121, 143, 146, 155, 157, 175, 182, 185, 187, 197, 197, 198, 200, 210, 216, 228, 232, 249, 257, 271, 277, 281, 288, 288, 309, 310, 326, 333, 340, 363, 371, 377, 386, 386, 400, 403], "ζ = 1": [77, 81, 86, 100, 108, 126, 136, 139, 146, 151, 157, 168, 172, 182, 182, 185, 190, 220, 225, 227, 239, 242, 244, 249, 256, 269, 274, 276, 279, 286, 309, 309, 320, 328, 347, 362, 363, 368, 374, 383, 400, 405]}, "(0, 0, ζ)": {"ζ = 0": [0, 0, 0, 99, 108, 120, 122, 129, 131, 134, 139, 148, 161, 168, 173, 176, 184, 188, 197, 244, 251, 252, 253, 272, 278, 282, 282, 284, 286, 302, 328, 331, 332, 340, 353, 363, 368, 378, 381, 383, 390, 398], "ζ = 1/2*": [58, 58, 91, 91, 111, 111, 123, 141, 145, 146, 160, 161, 162, 176, 183, 189, 207, 208, 211, 219, 243, 245, 246, 254, 274, 276, 283, 285, 285, 294, 308, 323, 323, 333, 356, 356, 372, 377, 377, 387, 392, 404], "ζ = 1": [77, 81, 86, 100, 108, 126, 136, 139, 146, 151, 157, 168, 172, 182, 182, 185, 190, 220, 225, 227, 239, 242, 244, 249, 256, 269, 274, 276, 279, 286, 309, 309, 320, 328, 347, 362, 363, 368, 374, 383, 400, 405]}}, "density_of_states": {"bin_width_cm-1": 25, "percent_of_modes": [0, 1, 2, 4, 6, 8, 8, 9, 9, 7, 9, 8, 6, 4, 9, 6, 3], "percent_imaginary": "<0.1"}, "mean_frequency_cm-1": null, "zero_point_energy_meV_per_atom": null, "vibrational_entropy_J_per_K_mol_atoms": null, "isochoric_heat_capacity_J_per_K_mol_atoms": null}, "structure": {"cell": {"a": 7.294, "b": 7.341, "c": 10.008}, "sites": [["Mg", "4e", 0, 0.25, 0.6261], ["Mn", "4a", 0, 0, 0], ["Al", "4c", 0.25, 0.25, 0.25], ["S", "8h", 0, 0.0277, 0.241], ["S", "8i", 0.2292, 0.25, 0.0119]], "relaxed_in": "r²SCAN", "starting_structure": "a calculated one from the Materials Project"}, "ground_state": {"method": "r²SCAN", "program": "our DFT code", "energy_above_hull_meV_per_atom": 42, "magnetic_order": "ferromagnetic"}, "notes_on_the_results": {"notes": ["The force constants are from frozen waves at 5 distinct wavevectors, on a superlattice that is at least 14 Å across. The softest waves were calculated again with more k-points. One more wave was calculated, where the interpolation was imaginary.", "It isn't settled whether any mode is imaginary. The lowest calculated mode is 20i cm⁻¹ at q = (1/3, 0, 0). That mode's stiffness is within the calculation's noise of zero. It has 63% of its kinetic energy on S, 15% on Mn and 12% on Al, and moves the atoms mostly along b. S moves furthest.", "The sums over the modes don't count as values, since they need every mode to be real, which is in doubt. With every imaginary mode taken as a real one of the same size, the sums over the zone give a mean frequency of 237 cm⁻¹, a zero-point energy of 44.1 meV per atom, and at 298 K an entropy of 25.7 and a heat capacity of 22.1 J/(K·mol of atoms).", "The forces are those of its calculated ferromagnetic order at 0 K.", "The dispersion's lines are in the reciprocal axes of the conventional cell, and run from Γ up to the wave that doubles the primitive cell. A point with * is interpolated, which is least sure for the lowest branches, and can make a real mode imaginary. Here the interpolation may well make the lowest modes too soft."]}, "run_times": {"this_property": ["Our DFT code, r²SCAN single point, 90 runs (spin-polarised): from 13 s (14 atoms, 144 k-points) to 3.4 min (28 atoms, 256 k-points) on 16 vCPUs (AMD EPYC), summing to 2.0 h.", "phonopy, phonon spectrum and thermal properties from given force constants (14 atoms): 3 s on 4 vCPUs (AMD EPYC).", "phonopy, phonon density of states from given force constants (14 atoms): 2 s on 4 vCPUs (AMD EPYC).", "phonopy, phonon dispersion from given force constants (14 atoms): 2 s on 4 vCPUs (AMD EPYC).", "Together these used 32 vCPU-hours."]}}